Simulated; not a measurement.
{"formula": "Mg2ZnSb2", "space_group": "P3m1", "property": "surface energy and band edges", "of": {"face": "(0 1 -1 1)", "terminations": ["Sb, with Zn at 1.35 Å beneath it as cut", "Sb, with Mg at 1.32 Å beneath it as cut"]}, "method": {"name": "r²SCAN on a slab, with HSE06 for the band edges that are marked so", "program": "dft", "known_error": "In our tests on ten faces, ionisation energies were on average 0.4 eV off in HSE06 and 0.8 in r²SCAN, and up to 1.1 and 1.7 too low (MgO), and seven faces' affinities 0.3 and 0.4 eV off on average, and up to 0.9 and 1.2; the surface energy is untested."}, "notes": ["The band edges given are the crystal's own.", "The surface stress is rough: in our test on one face of a metal, it went from 0.8 to 1.9 N/m with the mesh and the thickness.", "The cut breaks 13.7 Mg–Sb (2.78 to 3.12 Å) and 2.7 Zn–Sb (2.76 Å) bonds per nm², besides 2.7 Mg–Zn (3.13 Å) contacts, for the two new faces together.", "The slab's two sides differ, so its energy and stress are their means, and any pair of numbers is in the order of the terminations.", "The slab is bare and stoichiometric. A learned potential (PET-OMat) chose its cut and starting positions, from which r²SCAN relaxed it, with its middle held. A reconstruction may have been missed.", "The remaining notes are on the crystal's structure and ground state.", "With spin–orbit coupling a gap in r²SCAN is usually too narrow, so it needn't be nearer the real one than the gap without."], "caution": "Some of these results are doubtful; see the notes after them.", "values": {"mean_surface_energy_J_per_m2": 0.47, "ionisation_energy_eV": [5.15, 4.61], "electron_affinity_eV": [4.98, 4.44], "ionisation_energy_hse06_eV": [5.3, 4.69], "electron_affinity_hse06_eV": [5.05, 4.44], "work_function_eV": [4.8, 4.26], "mean_tensile_surface_stress_averaged_over_directions_N_per_m": 0.0, "outer_atoms_move_out_from_slab_middle_A": [{"Sb": 0.22}, {"Sb": 0.27}]}, "structure": {"cell": {"a": 4.437, "c": 7.246}, "sites": [["Mg", "1a", 0, 0, 0], ["Mg", "1b", "1/3", "2/3", 0.3668], ["Zn", "1c", "2/3", "1/3", 0.7526], ["Sb", "1a", 0, 0, 0.6124], ["Sb", "1c", "2/3", "1/3", 0.1493]], "relaxed_in": "r²SCAN", "starting_structure": "a calculated one from the Materials Project", "slab": {"atoms": 35, "thickness_A": 23.8, "surface_cell": {"a": 4.44, "b": 8.5, "gamma": 105.1}}}, "ground_state": {"method": "r²SCAN", "program": "dft", "energy_above_hull_meV_per_atom": 19, "magnetic_order": "none"}, "notes_on_the_results": {"notes": ["Relaxing moves Zn atoms by up to 1.3 Å, so the values are of a face that has rearranged, and may no longer end as it was cut.", "The slab has no gap, because its faces have states of their own or charge passes between them. Moments or a larger reconstruction could open a gap and lower the energy.", "In the slab's middle the Fermi level lies 0.2 eV above the crystal's gap. In a thick crystal, charge would pass between the face and the inside and bend the bands, so the ionisation energy and the affinity may be too high by about as much.", "HSE06 was run on a mesh that is coarse for a slab with no gap, so its band edges are less sure.", "The values leave out spin–orbit coupling, which takes the crystal's gap from 0.17 to 0.00 eV, and can move both band edges. If it inverts the bands, the real face may have states that cross the gap.", "The remaining notes are on the crystal's structure and ground state.", "Learned potentials relaxed some other structures of this formula and put them higher, and DFT didn't calculate them, so one may still be lower.", "In r²SCAN, a gap as narrow as this crystal's is often half the real one, or less."]}, "run_times": {"this_property": ["The learned potential PET-OMat, first guess at the structure, which DFT may not use (5 atoms): 9 s on 4 vCPUs (Intel Xeon).", "The learned potential PET-OMat, screening and relaxations of candidate slabs, 3 runs (at most 128 atoms): from 41 s (1 face) to 4.7 min (12 faces) on 16 vCPUs (AMD EPYC), summing to 6.3 min.", "r²SCAN single point, 15 runs: from 12 s (15 atoms, 169 k-points, cell with vacuum) to 1.9 min (35 atoms, 91 k-points, cell with vacuum) on 16 vCPUs (AMD EPYC), summing to 11 min.", "r²SCAN single point, 10 runs: from 8 s (5 atoms, 245 k-points) to 3.0 min (5 atoms, 1,820 k-points) on 4 vCPUs, summing to 7.4 min.", "r²SCAN relaxation in a fixed cell, 7 runs (cell with vacuum): from 22 s (20 atoms, 15 k-points, 6 steps) to 1.9 min (35 atoms, 45 k-points, 6 steps) on 16 vCPUs (AMD EPYC), summing to 5.4 min.", "r²SCAN single point with band energies, 2 runs (28 k-points, cell with vacuum): 54 s (30 atoms, bands at 26 k-points) and 60 s (35 atoms, bands at 35 k-points) on 16 vCPUs (AMD EPYC).", "r²SCAN single point with band energies, 2 runs (5 atoms, bands at 1 k-point): 7 s (144 k-points) and 7 s (196 k-points) on 4 vCPUs (AMD EPYC).", "HSE06 single point with band energies (5 atoms, 144 k-points, bands at 2 k-points): 23 s on 16 vCPUs (AMD EPYC).", "HSE06 single point, 3 runs (cell with vacuum): from 48 s (20 atoms, 12 k-points) to 91 s (25 atoms, 15 k-points) on 16 vCPUs (AMD EPYC), summing to 3.6 min.", "Together these used 8.2 vCPU-hours.", "These runs were for 4 cuts of its faces together."]}}